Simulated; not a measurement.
{"formula": "Bi2ZnO6", "space_group": "P-31m", "property": "spin–orbit splittings at the band edges", "method": {"name": "r²SCAN with spin–orbit coupling", "program": "dft", "known_error": "In our tests on 11 semiconductors with no atom heavier than tellurium, r²SCAN's split-off energies were typically 5% under the measured ones (in Carrier and Wei, arXiv:cond-mat/0403409), while its gaps are usually too narrow, and its spin splittings have had only one test against measurement (Sakano et al., arXiv:1205.3005)."}, "notes": ["The bands, and so the gap, were made self-consistent with spin–orbit coupling, with no atom moved.", "The crystal has an inversion, which with time reversal keeps every level twofold, so no band's spins are split.", "Coordinates of k are in the reciprocal axes of the conventional cell.", "The remaining notes are on the crystal's structure and ground state.", "The gap of an oxide of Zn, Cd, In or tetravalent Sn in r²SCAN is often half the real one."], "caution": "The crystal's structure or ground state is in some doubt; see the notes after the results.", "structure": {"cell": {"a": 5.451, "c": 4.469}, "sites": [["Bi", "2c", "1/3", "2/3", 0], ["Zn", "1b", 0, 0, 0.5], ["O", "6k", 0.3397, 0, 0.2492]], "relaxed_in": "r²SCAN", "starting_structure": "a calculated one from the Alexandria database"}, "values": {"r²SCAN_gap_without_the_coupling_eV": 0.12, "r²SCAN_gap_with_the_coupling_eV": 0.16, "valence_top_at": "near k = (0.56, −0.15, 0.31)", "conduction_bottom_at": "Γ", "valence_spin_splitting_meV": 0, "valence_spin_splitting_coefficient_α_eV_Å": 0, "conduction_spin_splitting_meV": 0, "conduction_spin_splitting_coefficient_α_eV_Å": 0}, "measured": ["Measured on ZnBi2O6 (P42/mnm): band gap 1.8 eV (approximate, n-type conductor).", "Measured on ZnBi2O6 (P42/mnm): band gap 1.7 eV (powder, optical band gap)."], "ground_state": {"method": "r²SCAN", "program": "dft", "energy_above_hull_meV_per_atom": 162, "magnetic_order": "none"}, "notes_on_the_results": {"notes": ["Without the coupling, neither edge is a threefold level that lies clear of the other bands, so no split-off energy is given.", "The remaining notes are on the crystal's structure and ground state.", "Another structure of this formula, one built by analogy with a form of Bi₂MgO₆, in space group P4_2/mnm, lies 114 meV per atom below the crystal."]}, "run_times": {"this_property": ["r²SCAN+SOC single point with band energies (9 atoms, 150 k-points, with a search for the band edges over many further k-points): 7 s on 16 vCPUs (AMD EPYC)."]}}